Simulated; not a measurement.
{"formula": "VCl2", "space_group": "P-3m1", "property": "relaxed structure and ground state", "method": {"name": "vdW-DF2", "program": "VASP 6.6.1", "in_general": "The crystal is relaxed with density functional theory in VASP, a plane-wave PAW code, using vdW-DF2, a nonlocal van der Waals functional, with spin. DFT starts from a learned potential's guess (PET-MAD or PET-OMat) where that lies near the starting structure, and from the starting structure too where the guess goes far. A few collinear magnetic orders are tried wherever a moment survives, and the relaxation keeps the starting symmetry unless such an order lowers it. All this is at 0 K, for perfectly ordered crystals, without zero-point energy, spin–orbit coupling or a Hubbard U. VASP gives the energies, forces and stresses, and our own optimiser moves the atoms and the cell, with the stress corrected for the finite cutoff.", "caveats": ["This functional's exchange is a GGA's, which makes a magnetic insulator's gap far too narrow, or closes it. In our test rev-vdW-DF2 gave NiCl₂ 1.0 eV, where HSE06 gave 4.2."]}, "notes": ["This functional's exchange is a GGA's, which makes a magnetic insulator's gap far too narrow, or closes it. In our test rev-vdW-DF2 gave NiCl₂ 1.0 eV, where HSE06 gave 4.2."], "caution": "Some of these results are doubtful; see the notes after them.", "values": {"volume_Å3_per_atom": 23.02, "density_g_per_cm3": 2.93, "formation_energy_eV_per_atom": -1.508, "band_gap_eV": 1.63, "least_direct_gap_eV": 1.63, "magnetic_order": "antiferromagnetic", "net_spin_moment_μB_per_formula_unit": 0.0, "largest_atomic_spin_moment_μB": 2.44}, "structure": {"cell": {"a": 3.681, "c": 5.886}, "sites": [["V", "1a", 0, 0, 0], ["Cl", "2d", "1/3", "2/3", 0.2385]], "relaxed_in": "vdW-DF2", "starting_structure": "a calculated one from the Materials Project", "before_relaxation": {"space_group": "P-3m1", "cell": {"a": 3.639, "c": 6.091}, "sites": [["V", "1a", 0, 0, 0], ["Cl", "2d", "1/3", "2/3", 0.2217]]}}, "measured": ["Measured at an unlisted temperature: a = 3.600 Å and c = 5.830 Å (Acta Chemica Scandinavica 13, 2146, 1959; COD 1528165). The relaxed volume is 5.5% larger. Only the cell is compared, since that entry's coordinates are uncertain."], "notes_on_the_results": {"notes": ["Relaxed VCl₂: space group P-3m1, 3 atoms in the primitive cell, 23.02 Å³ per atom, 2.93 g/cm³", "Neighbours: V has 6 Cl at 2.55 Å [VCl₆ octahedron]. Cl has 3 V at 2.55 Å. The shortest V–V distance is 3.68 Å.", "The strongest bonds, judged by their lengths, form layers, and the shortest contact between those is Cl–Cl at 3.74 Å.", "Formation energy: −1.508 eV per atom, from bcc V (space group Im-3m) and Cl₂ molecules.", "Magnetism: antiferromagnetic, with no net moment. Spins are opposed in 2/3 of the V–V pairs at 3.68 Å. The moments within atomic spheres, whose radii are about 0.4 of each atom's shortest bond and so grow with it, are V ±2.44 μB.", "This is the lowest state found from nine collinear starts. On the structure relaxed from parallel spins, rougher runs with fewer k-points give the states these energies in meV per V, by the share of V–V pairs that are opposed: this order (2/3 at 3.75 Å, half at 5.78 Å and 1/3 at 6.50 Å), −34; 2/3 at 3.75 Å, all at 5.78 Å and 1/3 at 6.50 Å, −34; 2/3 at 3.75 Å, none at 5.78 Å and 1/3 at 6.50 Å, −34; 2/3 at 3.75 Å, half at 5.78 Å and 2/3 at 6.50 Å, −33; parallel, 0. With each relaxed and with the full k-points, this state lies 50 meV per V below parallel spins. The list leaves out further states, from −33 up.", "By our own fit to the orders' energies, the V–V pairs at 3.75 Å favour opposed spins, yet this order has 1/3 of them parallel. So a non-collinear order, which this search leaves out, is likely to be lower on the undistorted crystal, although this order's distortion can make up for that.", "This order strains the crystal by up to 0.8% and shifts atoms by up to 0.05 Å, which is averaged out in the structure above.", "Band gap (vdW-DF2): 1.63 eV, direct. That is in the zone of the magnetic cell, which is 4 times as large as the crystal's primitive cell and folds its bands."]}, "run_times": {"this_calculation": ["VASP, vdW-DF2 single point, 15 runs (light settings): from 15 s (3 atoms, 75 k-points) to 3.5 min (12 atoms, 48 k-points, spin-polarised) on 16 vCPUs, summing to 15 min.", "The learned potential PET-OMat, finite-difference Hessian to precondition DFT's relaxation, 7 runs: from 9 s (3 atoms) to 10 s (6 atoms) on 4 vCPUs (AMD EPYC), summing to 65 s.", "VASP, vdW-DF2 relaxation, 7 runs (spin-polarised): from 81 s (3 atoms, 100 k-points, 3 steps) to 16 min (12 atoms, 3×3×3 k-mesh, 5 steps) on 16 vCPUs, summing to 46 min.", "VASP, vdW-DF2 single point with band energies (12 atoms, 128 k-points, bands at 210 k-points, spin-polarised): 14 min on 16 vCPUs (Intel Xeon).", "Together these used 20 vCPU-hours."]}}